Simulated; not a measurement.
{"formula": "Zn4MnO5", "space_group": "Cm", "property": "orbital make-up of the electronic states", "method": {"name": "r²SCAN+U (U = 1.7 eV on Mn), with Löwdin's projections of the states", "program": "our DFT code", "known_error": "In our tests on eleven compounds of Cr to Ni, VASP's U, which acts on other orbitals than our DFT code's, gave the d states 1 to 9 points more of the valence edge, in one made the lowest empty state another band's, and moved the d states' centre up by up to 0.4 eV and the anion's p down by up to 0.6 in the five where those were compared, while another choice of orbitals often changes a share by 10 to 60% of itself."}, "notes": ["Our DFT code projects the states on free atoms' orbitals, made orthogonal by Löwdin's method, and our own script averages over energy, so counts and shares are approximate.", "A shell's centre is the mean energy of the middle 80% of its filled states, over all its element's atoms, and its marks are the means around their 10% and 90% points. Its count includes its share of the bonds, so a formally empty shell has one too.", "What a shell has below the lowest energy that is counted, as in the 2s bands of N, O and F, is left out, so its count can be short.", "In our tests against measurement (in arXiv:1505.05245 and arXiv:2007.11150), r²SCAN put the d states of Zn and Cd 1.6 to 3.2 eV too high.", "Energies are from the valence-band top, and states are counted down to −12 eV, or −17 for Zn 3d. A shell may have gaps between its marks, so its centre is a mean and needn't be a level. Weight in a distant band can pull a mark far out, and the centre too.", "The U lowers the filled states of the shell that it acts on and raises the empty ones, so these figures depend on its size.", "The shares of the highest filled and the lowest empty state are means over any states that are degenerate with them. Those within 0.3 eV can differ, since a flatter band nearby can outweigh that state.", "The remaining notes are on the crystal's structure and ground state.", "In our tests on oxides of divalent Mn or Ni, the gap in r²SCAN with a U was mostly too narrow, by up to 1.8 eV.", "r²SCAN+U can choose the wrong magnetic order, or give one to a crystal that really has none."], "caution": "Some of these results are doubtful; see the notes after them.", "values": {"filled_shells": {"Zn 3d": {"electrons_per_atom": 9.9, "centre_eV": -5.09, "lower_mark_eV": -6.2, "upper_mark_eV": -2.8}, "Mn 3d": {"electrons_per_atom": 5.2, "centre_eV": -2.02, "lower_mark_eV": -4.7, "upper_mark_eV": -0.2}, "O 2p": {"electrons_per_atom": 5.4, "centre_eV": -3.54, "lower_mark_eV": -6.2, "upper_mark_eV": -1.1}}, "shares_within_0.3_eV_of_the_valence_band_top_percent": {"O 2p": 47, "Mn 3d": 44, "Zn 3d": 5, "the rest": 3}, "shares_within_0.3_eV_of_the_conduction_band_bottom_percent": {"O 2p": 8, "Mn 3d": 1, "Zn 3d": 1, "the rest": 91}, "shares_of_the_highest_filled_state_percent": {"O 2p": 51, "Mn 3d": 40, "Zn 3d": 6, "the rest": 3}, "shares_of_the_lowest_empty_state_percent": {"O 2p": 1, "the rest": 99}}, "structure": {"cell": {"a": 11.95, "b": 3.251, "c": 12.494, "beta": 93.35}, "sites": [["Zn", "2a", 0, 0, 0], ["Zn", "2a", 0.0651, 0, 0.3638], ["Zn", "2a", 0.2, 0, 0.5996], ["Zn", "2a", 0.3991, 0, 0.2001], ["Zn", "2a", 0.596, 0, 0.7975], ["Zn", "2a", 0.6638, 0, 0.1672], ["Zn", "2a", 0.7949, 0, 0.3957], ["Zn", "2a", 0.8639, 0, 0.766], ["Mn", "2a", 0.2653, 0, 0.9664], ["Mn", "2a", 0.4647, 0, 0.5628], ["O", "2a", 0.0153, 0, 0.8423], ["O", "2a", 0.1477, 0, 0.0792], ["O", "2a", 0.2153, 0, 0.4419], ["O", "2a", 0.3487, 0, 0.6773], ["O", "2a", 0.4217, 0, 0.0446], ["O", "2a", 0.5502, 0, 0.2752], ["O", "2a", 0.6203, 0, 0.6425], ["O", "2a", 0.7472, 0, 0.8698], ["O", "2a", 0.8162, 0, 0.2401], ["O", "2a", 0.9469, 0, 0.4662]], "relaxed_in": "r²SCAN+U (U = 1.7 eV on Mn)", "starting_structure": "a calculated one from the Materials Project"}, "ground_state": {"method": "r²SCAN+U", "program": "our DFT code", "energy_above_hull_meV_per_atom": 9, "magnetic_order": "antiferromagnetic"}, "notes_on_the_results": {"notes": ["The rest of the states lies in shells that aren't named, such as most elements' outer s, or in no orbital, as between the atoms. At the conduction-band bottom it is so large that the named shells are a poor description. Most metals' empty p shells aren't projected on, so their neighbours' counts and shares take in part of that weight.", "The remaining notes are on the crystal's structure and ground state.", "The crystal's relaxation began in space group P1 with 20 atoms in the primitive cell, and ended within 0.03 Å of the higher symmetry of space group Cm."]}, "run_times": {"this_property": ["Our DFT code, r²SCAN+U single point with density of states (40 atoms, 75 k-points, 450-point k-mesh for the density of states, spin-polarised): 8.9 min on 16 vCPUs (AMD EPYC)."]}}